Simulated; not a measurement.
{"material": "amorphous Sc₀.₇Mg₀.₃O₁.₃₅ on GaN", "family": "amorphous insulators on GaN and silicon carbide", "design": {"channel": "GaN", "host": "Sc", "guest": "Mg", "share": 0.3, "nitrogen": 0}, "what": "one cell of amorphous Sc₀.₇Mg₀.₃O₁.₃₅", "formula": "Mg14Sc34O65", "method": "Quenched from the melt with the learned potential PET-MAD, which also gave the vibrations, and relaxed with its cell in r²SCAN (our DFT code). The gap with vibrations is from one snapshot, so its difference from the gap at rest is noisy. A gap is at Γ. It passes over one filled level for every 20 anions, and up to as many empty ones that are spread over fewer than ten atoms. Our DFT code is version 0.2.0, and VASP is version 6.6.1, in our patched build r10. PET-MAD gives forces in two ways, as the gradient of its energy and by a quicker direct prediction, which needn't agree with it. This cell was quenched with the gradient, and the glasses in the method's own check against measurements with the direct forces. The optical permittivity is from r²SCAN in VASP.", "check_against_measurements": {"summary": "Barriers for holes were compared with 18 photoemission values from three groups, mostly of simple oxides on GaN. A change of insulator within one group's values was 0.63 eV off, against 1.03 eV for predicting no change, but among the metal oxides alone it was hardly better than predicting no change. Barriers for electrons failed the same check (1.6 eV off, no better than no change), and oxynitrides, the interface's own dipole and the other properties are unchecked.", "properties": {"barrier for holes": {"bar": "missed, with an error in a change of 0.63 eV, where 0.5 was allowed and predicting no change gives 1.03", "least_change_taken_as_resolved": "0.65 eV"}}, "failed": {"barrier for electrons": "an error in a change of 1.63 eV, against a bar of 0.50 and 1.60 for predicting no change"}}, "known_limit": "Against 12 measured cases on GaN and SiC, ten of this method's conduction edges were within about 0.8 eV, as often high as low. MgO's was about 3 eV too low, and that of an oxide of Al and Ti 1.5 eV too high. So a change in the barrier for electrons between insulators was no better than predicting none.", "caveats": ["By our own rule, a cell is partly crystallised if its cations' strongest Bragg peak is over half a perfect crystal's. Glassy ones have 0.15 to 0.4 of it, and some lie between.", "The hybrid's gaps of these glasses can miss those of real films by about 2 eV either way. Silica's is 9.9 eV against a measured 8.9 (Afanas'ev and Stesmans, 2000), and MgO's barriers on GaN are 2.3 eV for holes and 0.1 for electrons, against a measured 1.2 and 2.8 (Supardan and colleagues, 2019)."], "quench_ps": 14.4, "partly_crystallised": false, "density_g_cm3": 3.44, "optical_permittivity_zz": 3.764, "gap_ev": {"r2scan": 4.251, "hse06": 5.299, "dielectric_dependent_pbe0": 6.186, "dielectric_dependent_pbe0_with_vibrations": 5.916}, "cations": {"Mg": {"anions_around": 4.929, "median_bond_angstrom": 2.05}, "Sc": {"anions_around": 5.647, "median_bond_angstrom": 2.095}}, "largest_force_left_ev_angstrom": 0.05, "structure_from_learned_potential": {"lattice_angstrom": [[11.189, 0.0, 0.0], [0.0, 11.189, 0.0], [0.0, 0.0, 11.189]], "sites_fractional": [["O", 0.1582, 0.8647, 0.6528], ["O", 0.9336, 0.056, 0.3069], ["Sc", 0.0679, 0.7524, 0.7494], ["Sc", 0.2958, 0.9689, 0.7889], ["Mg", 0.2757, 0.8261, 0.5249], ["O", 0.409, 0.5839, 0.6592], ["O", 0.764, 0.5255, 0.9005], ["Sc", 0.4546, 0.4649, 0.7877], ["Sc", 0.725, 0.655, 0.7554], ["O", 0.0513, 0.2, 0.5398], ["Mg", 0.3827, 0.932, 0.0573], ["O", 0.7791, 0.615, 0.5881], ["O", 0.5266, 0.2982, 0.7961], ["Mg", 0.7816, 0.1216, 0.9152], ["Sc", 0.0861, 0.0195, 0.5854], ["Mg", 0.0627, 0.0812, 0.8428], ["Sc", 0.5459, 0.8979, 0.5872], ["O", 0.3215, 0.2242, 0.5293], ["Sc", 0.69, 0.4592, 0.5452], ["O", 0.9485, 0.5936, 0.3909], ["O", 0.4018, 0.6545, 0.2423], ["O", 0.5135, 0.0641, 0.5084], ["Sc", 0.6974, 0.3656, 0.8405], ["Sc", 0.4879, 0.1717, 0.9245], ["O", 0.7903, 0.1116, 0.5069], ["O", 0.5801, 0.7435, 0.1273], ["O", 0.9518, 0.06, 0.7054], ["Mg", 0.8862, 0.2151, 0.6372], ["O", 0.5282, 0.0214, 0.0152], ["O", 0.5897, 0.2983, 0.5394], ["O", 0.821, 0.6358, 0.1265], ["O", 0.8291, 0.2651, 0.8014], ["Sc", 0.8979, 0.8386, 0.9222], ["O", 0.1131, 0.0031, 0.1614], ["O", 0.0439, 0.3478, 0.3434], ["Sc", 0.6085, 0.8919, 0.903], ["Sc", 0.8044, 0.9525, 0.3993], ["O", 0.7176, 0.8743, 0.5393], ["O", 0.1057, 0.2564, 0.8283], ["O", 0.9437, 0.8493, 0.1015], ["O", 0.5718, 0.5389, 0.4285], ["O", 0.5125, 0.5971, 0.9038], ["Mg", 0.0456, 0.3935, 0.1754], ["Sc", 0.163, 0.6128, 0.9745], ["O", 0.6556, 0.9329, 0.2794], ["O", 0.3982, 0.9431, 0.2342], ["O", 0.4667, 0.8044, 0.4566], ["Sc", 0.7532, 0.8188, 0.1519], ["Sc", 0.0859, 0.9433, 0.3269], ["Sc", 0.2242, 0.6395, 0.2834], ["Sc", 0.2229, 0.3545, 0.9407], ["O", 0.2211, 0.9774, 0.4401], ["Sc", 0.2224, 0.5593, 0.6356], ["O", 0.4293, 0.822, 0.927], ["O", 0.9961, 0.6863, 0.9216], ["O", 0.2496, 0.7501, 0.0689], ["O", 0.6643, 0.24, 0.9944], ["Mg", 0.213, 0.1346, 0.1022], ["Mg", 0.9151, 0.2182, 0.3924], ["O", 0.2685, 0.6491, 0.4704], ["Mg", 0.9832, 0.2928, 0.9487], ["O", 0.4453, 0.0756, 0.7726], ["O", 0.5947, 0.7835, 0.7386], ["Sc", 0.4229, 0.7232, 0.7785], ["O", 0.7606, 0.9915, 0.0691], ["O", 0.5201, 0.172, 0.2732], ["O", 0.3423, 0.4109, 0.2991], ["O", 0.634, 0.4875, 0.7137], ["O", 0.2901, 0.3937, 0.7587], ["Sc", 0.4106, 0.6646, 0.0465], ["O", 0.2572, 0.0129, 0.9684], ["Sc", 0.4947, 0.5038, 0.2775], ["Sc", 0.9108, 0.5438, 0.9967], ["Sc", 0.3732, 0.0674, 0.3695], ["Sc", 0.9597, 0.6851, 0.2372], ["O", 0.2249, 0.6639, 0.7998], ["O", 0.3613, 0.2454, 0.0256], ["Mg", 0.6154, 0.061, 0.1614], ["Sc", 0.6415, 0.1844, 0.4186], ["O", 0.8878, 0.379, 0.0829], ["Mg", 0.137, 0.8842, 0.0352], ["O", 0.759, 0.2466, 0.2897], ["Mg", 0.3951, 0.2732, 0.1957], ["O", 0.8771, 0.7891, 0.7322], ["O", 0.7228, 0.995, 0.8097], ["O", 0.1137, 0.7726, 0.3012], ["Mg", 0.662, 0.6088, 0.0292], ["Sc", 0.9956, 0.4582, 0.4899], ["O", 0.7308, 0.7667, 0.9444], ["Sc", 0.8213, 0.9504, 0.6655], ["O", 0.1653, 0.4156, 0.5457], ["O", 0.1238, 0.2787, 0.0739], ["Sc", 0.2197, 0.3081, 0.398], ["O", 0.2001, 0.0888, 0.7105], ["O", 0.8505, 0.3624, 0.5297], ["Sc", 0.1822, 0.2665, 0.666], ["O", 0.2694, 0.1776, 0.2756], ["Sc", 0.9329, 0.0346, 0.1267], ["O", 0.9461, 0.1206, 0.9734], ["O", 0.601, 0.4643, 0.1409], ["O", 0.31, 0.5136, 0.0013], ["Sc", 0.5092, 0.8185, 0.2822], ["Sc", 0.4671, 0.1975, 0.631], ["Mg", 0.4454, 0.635, 0.4983], ["O", 0.0439, 0.6228, 0.6144], ["O", 0.0625, 0.9034, 0.8756], ["O", 0.0909, 0.5678, 0.1677], ["Sc", 0.9024, 0.7181, 0.5147], ["O", 0.0664, 0.4632, 0.9398], ["O", 0.384, 0.8574, 0.6682], ["O", 0.9609, 0.9038, 0.5006], ["O", 0.8423, 0.7948, 0.3194], ["Sc", 0.7259, 0.3343, 0.1412]]}, "structure_after_r2scan": {"lattice_angstrom": [[11.246, -0.231, -0.149], [-0.231, 11.452, -0.107], [-0.149, -0.107, 10.911]], "sites_fractional": [["O", 0.1573, 0.8751, 0.6625], ["O", 0.9396, 0.0453, 0.3054], ["Sc", 0.0675, 0.7558, 0.7523], ["Sc", 0.2947, 0.9776, 0.7811], ["Mg", 0.269, 0.8299, 0.528], ["O", 0.4043, 0.5909, 0.6583], ["O", 0.7611, 0.5216, 0.8981], ["Sc", 0.4559, 0.47, 0.7799], ["Sc", 0.7138, 0.6558, 0.7568], ["O", 0.0501, 0.1979, 0.5366], ["Mg", 0.3936, 0.942, 0.0591], ["O", 0.7724, 0.6178, 0.5868], ["O", 0.5216, 0.3034, 0.7916], ["Mg", 0.7847, 0.1284, 0.8937], ["Sc", 0.0806, 0.0231, 0.5857], ["Mg", 0.059, 0.0828, 0.8466], ["Sc", 0.5448, 0.9101, 0.6032], ["O", 0.3201, 0.2351, 0.5365], ["Sc", 0.688, 0.462, 0.5358], ["O", 0.9395, 0.5858, 0.3879], ["O", 0.4026, 0.6566, 0.253], ["O", 0.5118, 0.0674, 0.5076], ["Sc", 0.6975, 0.3649, 0.8267], ["Sc", 0.4913, 0.1758, 0.9228], ["O", 0.7958, 0.1158, 0.4914], ["O", 0.5854, 0.7241, 0.1427], ["O", 0.9461, 0.0644, 0.7066], ["Mg", 0.8856, 0.2138, 0.6285], ["O", 0.5357, 0.032, 0.0172], ["O", 0.5965, 0.2966, 0.5327], ["O", 0.8232, 0.6318, 0.1202], ["O", 0.8308, 0.2709, 0.7912], ["Sc", 0.8985, 0.8154, 0.9359], ["O", 0.1116, 0.0066, 0.1495], ["O", 0.0446, 0.342, 0.3382], ["Sc", 0.6197, 0.899, 0.9134], ["Sc", 0.8062, 0.9483, 0.4044], ["O", 0.7086, 0.8886, 0.5432], ["O", 0.1103, 0.2553, 0.8329], ["O", 0.9378, 0.8453, 0.1183], ["O", 0.5643, 0.5415, 0.4296], ["O", 0.5091, 0.5969, 0.9057], ["Mg", 0.0511, 0.3988, 0.1731], ["Sc", 0.1654, 0.6102, 0.9756], ["O", 0.662, 0.9316, 0.276], ["O", 0.3972, 0.9312, 0.2382], ["O", 0.4684, 0.8096, 0.4649], ["Sc", 0.7505, 0.8104, 0.1583], ["Sc", 0.0904, 0.9474, 0.3159], ["Sc", 0.2218, 0.6615, 0.2709], ["Sc", 0.2294, 0.3592, 0.9479], ["O", 0.2199, 0.9793, 0.4431], ["Sc", 0.218, 0.567, 0.6319], ["O", 0.4417, 0.8196, 0.9442], ["O", 0.0036, 0.6813, 0.9268], ["O", 0.2467, 0.7483, 0.0825], ["O", 0.6698, 0.2425, 0.9787], ["Mg", 0.214, 0.1394, 0.0974], ["Mg", 0.9204, 0.2071, 0.3821], ["O", 0.2617, 0.6575, 0.4691], ["Mg", 0.9861, 0.2946, 0.9464], ["O", 0.4466, 0.0807, 0.7662], ["O", 0.5914, 0.7841, 0.7408], ["Sc", 0.4217, 0.7278, 0.7833], ["O", 0.7589, 0.9738, 0.0555], ["O", 0.5178, 0.1592, 0.2725], ["O", 0.3535, 0.3997, 0.3011], ["O", 0.6284, 0.4883, 0.7058], ["O", 0.2876, 0.403, 0.7668], ["Sc", 0.4145, 0.6715, 0.0536], ["O", 0.2644, 0.0082, 0.9659], ["Sc", 0.4929, 0.5069, 0.2705], ["Sc", 0.9127, 0.5372, 0.9953], ["Sc", 0.376, 0.0615, 0.3653], ["Sc", 0.9555, 0.6846, 0.2399], ["O", 0.2251, 0.6736, 0.8044], ["O", 0.364, 0.245, 0.0243], ["Mg", 0.6377, 0.0681, 0.1647], ["Sc", 0.6435, 0.1764, 0.4164], ["O", 0.8918, 0.3796, 0.0817], ["Mg", 0.1468, 0.8839, 0.0321], ["O", 0.754, 0.2086, 0.2567], ["Mg", 0.4042, 0.2658, 0.2005], ["O", 0.8726, 0.78, 0.7422], ["O", 0.7082, 0.9997, 0.7955], ["O", 0.1067, 0.779, 0.3079], ["Mg", 0.661, 0.5988, 0.0309], ["Sc", 0.9949, 0.4522, 0.4792], ["O", 0.7245, 0.7607, 0.9469], ["Sc", 0.8261, 0.9369, 0.6748], ["O", 0.1631, 0.418, 0.5461], ["O", 0.1302, 0.2831, 0.0795], ["Sc", 0.2245, 0.3065, 0.395], ["O", 0.1966, 0.0955, 0.7121], ["O", 0.8478, 0.3629, 0.5197], ["Sc", 0.1831, 0.2718, 0.6679], ["O", 0.272, 0.1718, 0.2756], ["Sc", 0.9294, 0.0292, 0.1188], ["O", 0.9407, 0.1288, 0.9746], ["O", 0.6065, 0.4519, 0.1452], ["O", 0.3092, 0.5202, 0.0197], ["Sc", 0.5136, 0.8185, 0.292], ["Sc", 0.4696, 0.2031, 0.6275], ["Mg", 0.4393, 0.641, 0.4926], ["O", 0.0444, 0.63, 0.6149], ["O", 0.0454, 0.9082, 0.8859], ["O", 0.0862, 0.5725, 0.1699], ["Sc", 0.9001, 0.7107, 0.5121], ["O", 0.0682, 0.4613, 0.9404], ["O", 0.3813, 0.8596, 0.6754], ["O", 0.95, 0.8982, 0.5177], ["O", 0.8345, 0.7832, 0.331], ["Sc", 0.7302, 0.33, 0.1327]]}, "run_times": ["r²SCAN and HSE06 on the channel's crystal in our DFT code (4 atoms): 11 s on 16 vCPUs (Intel Xeon).", "melt and quench of the insulator on the channel with PET-MAD, 10 runs (297 atoms): 873 to 1,787 s each on 16 vCPUs (AMD EPYC, Intel Xeon).", "r²SCAN relaxation of the stack in our DFT code, 10 runs (387 atoms): 473 to 707 s each on 16 vCPUs (Intel Xeon).", "melt, quench and vibrations of the glass with PET-MAD, on its energy's gradient, 6 runs (113 atoms): 3,272 to 5,153 s each on 4 vCPUs (AMD EPYC, Intel Xeon).", "r²SCAN relaxation of the glass in our DFT code, 6 runs (113 atoms): 91 to 219 s each on 16 vCPUs (AMD EPYC).", "levels of the glass in our DFT code, once with HSE06 and twice with dielectric-dependent PBE0, 6 runs (113 atoms): 243 to 772 s each on 16 vCPUs (AMD EPYC, Intel Xeon)."]}